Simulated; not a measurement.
{"formula": "Y3ZnSi2", "space_group": "Pnma", "property": "electric field gradients and quadrupole couplings", "method": {"name": "r²SCAN", "program": "dft", "known_error": "These runs use the DFT code's usual PAW data, as the ground state did."}, "notes": ["The gradients are for atoms at rest. Vzz is the tensor's principal value of largest size. A coupling is the size of eQVzz/h, for the isotope's tabulated quadrupole moment Q (Stone, IAEA, INDC(NDS)-0833, 2021). A site's number counts its element's sites in the structure's order.", "The gradients are those of the magnetic state, whose order, uneven filling of the orbitals or slight distortion can give a site a gradient or an asymmetry that the structure's symmetry forbids. Where it makes a site's atoms differ, the largest is given. An NQR line leaves out the hyperfine field of that order, which would split it."], "caution": "Some of these results are doubtful; see the notes after them.", "values": {"sites": {"Y1": {"Vzz_1e21_V_per_m2": 0.75, "asymmetry": 0.99}, "Y2": {"Vzz_1e21_V_per_m2": 4.19, "asymmetry": 0.26}, "Y3": {"Vzz_1e21_V_per_m2": 3.14, "asymmetry": 0.85}, "Zn": {"Vzz_1e21_V_per_m2": 1.28, "asymmetry": 0.23, "Vzz_axis": "at 68° to its shortest bond (to Si)", "isotope": "67Zn", "quadrupole_coupling_size_MHz": 3.78, "highest_NQR_line_MHz": 1.12}, "Si1": {"Vzz_1e21_V_per_m2": -2.49, "asymmetry": 0.4}, "Si2": {"Vzz_1e21_V_per_m2": 1.69, "asymmetry": 0.28}}}, "structure": {"cell": {"a": 11.403, "b": 4.148, "c": 11.526}, "sites": [["Y", "4c", 0.0581, 0.25, 0.1201], ["Y", "4c", 0.2008, 0.25, 0.8029], ["Y", "4c", 0.3741, 0.25, 0.0636], ["Zn", "4c", 0.1369, 0.25, 0.3612], ["Si", "4c", 0.3097, 0.25, 0.4953], ["Si", "4c", 0.4746, 0.25, 0.8198]], "relaxed_in": "r²SCAN", "starting_structure": "a calculated one from the Alexandria database"}, "ground_state": {"method": "r²SCAN", "program": "dft", "energy_above_hull_meV_per_atom": 16, "magnetic_order": "antiferromagnetic"}, "notes_on_the_results": {"notes": ["At Y1, Y2, Y3, Si1 and Si2, a coarser mesh of k-points may change the gradient by up to a quarter, or by 0.04 × 10²¹ V/m² where it is small.", "Where the asymmetry is near 1, Vzz's sign and axis say little.", "The remaining notes are on the crystal's structure and ground state.", "Only some starts reach its moments, and DFT often gives such a metal moments that the real one lacks, so this one's may not be real."]}, "run_times": {"this_property": ["r²SCAN single point with electric field gradients (24 atoms, 352 k-points, spin-polarised): 3.2 min on 16 vCPUs (Intel Xeon).", "r²SCAN single point with electric field gradients on a coarser k-mesh as a check (24 atoms, 162 k-points, spin-polarised): 4.3 min on 16 vCPUs (Intel Xeon).", "Together these used 2.0 vCPU-hours."]}}